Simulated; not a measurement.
{"step": "CH3OH* → CH3O* + H*", "covered_by": "(Cp)*, 3 in the cell, or 1.9 a nm²", "abbreviations": {"Cp": "cyclopentadienyl, C5H5"}, "face": "Ir(111)", "about": "Part of a network of reactions for the thermal atomic layer deposition of Ir on itself. The slab was cut from the crystal at rev-vdW-DF2's lattice (a = 3.859 Å), and is 11.1 Å thick, with its lowest 67% of atoms held. In rev-vdW-DF2's tests of this slab with Cl, CO and an adatom, a finer k-mesh than the energies' moved an energy of adsorption by up to 0.02 eV (1.0%), a wider cell (where the site was the same) by 0.05 eV (2.3%), and more held layers by 0.06 eV (2.9%), where the percentages are of those energies' mean size.", "method": "Plane-wave PAW DFT in our DFT code. rev-vdW-DF2 made the structures and vibrations, from starts that learned potentials proposed, and r²SCAN+rVV10, optB88-vdW and RPBE are single points on those structures. optB88-vdW is close kin to rev-vdW-DF2, so their agreement shows little. RPBE has no dispersion, so it binds large fragments too weakly, to the slab and to each other. A star marks what is adsorbed. Energies are electronic, with no zero-point energy unless they say so. PET-MAD ran with D3 dispersion. The slab is Ir150, with its lowest 100 atoms held, in a cell of 1.61 nm² by 27.5 Å, with a dipole correction. Its k-mesh is 2×2 shifted for structures and 3×3 shifted for energies, which are extrapolated from a Gaussian smearing of 0.2 eV. Each energy had a search for lower electronic states. rev-vdW-DF2's also tested for a magnet, and the other methods have spin only where it found one. In a bond or a structure the slab's atoms are marked (s) and the layer's (l), and z is from the slab's highest atom under the layer alone. Atoms count as bonded within 1.22 times the sum of their covalent radii plus 0.1 Å, and hollows of different stacking aren't told apart. Wavenumbers are with the slab held still, so by the reduced mass the stretch of a bond to one of its atoms is too low, by up to about half where that atom is much the lighter. The layer is held still too, so the stretch of a heavy atom's bond to one of its light atoms can be several times too low. The layer's copies are spectators, and whatever the equation names is added to them. Every structure has that same count, which stay whole on the slab but are arranged anew, and its energy is taken against the layer alone, as its own search arranged it, which needn't be the lowest way. What is added can squeeze the spectators into the rest of a small cell, which can cost more than on a wide face at this coverage. Only a metal atom that is added, bare or in a complex, may bond to spectators, and not if one of its ligands is their like. Any other bond to one counts as another species, and so as another step. Whether such a layer would form, or last at a process's temperature, isn't tested here. Each reactant and product is at its lowest found, in a cell of its own with the whole layer.", "the_layer_alone_in_rev-vdW-DF2": {"copies_by_their_bonds": {"C to 1 Ir (×5)": 3}}, "search": "The learned potential PET-MAD began 18 scans and 40 guesses with the bonds half made, tried tops in 64 further arrangements of the spectators, and refined the lowest. DFT tried 3 of its lowest paths, and a lower one may exist. Moves between sites, of the spectators too, are taken to be faster than the step.", "known_errors": ["Against 15 barriers of small molecules on Ru, Rh, Ir and NiAl, derived from measurements (three are those of functionals that match molecular beams, one of them RPBE), the mean absolute error was 0.41 eV (46% of the mean size) in rev-vdW-DF2, 0.50 (55%) in r²SCAN+rVV10, 0.35 (39%) in optB88-vdW and 0.16 (18%) in RPBE. On average rev-vdW-DF2 put the 7 from the gas 0.56 eV (77%) too low, the 5 splittings on the surface 0.29 eV (31%) too low and the 3 recombinations 0.28 eV (22%) too high. In rev-vdW-DF2, 29 differences between them of over 0.2 eV (0.87 on average) were 58% off, and 86% had the right sign. So rev-vdW-DF2 missed our pass mark (0.2 eV and 25%, with differences under 50% off and 85% right in sign). RPBE met it. Trends between faces are barely tested. No measured case had a halogen, a precursor or a large ligand, or was on Mo or a silicide.", "That check is of clean faces. Among spectators only two values were checked, water's binding among O on Ru and CO's barrier to burning among O on Rh (with 0.44 of a layer, against the measured 0.5), and the mean absolute error was 0.18 eV (20% of the mean size) in rev-vdW-DF2, 0.33 (37%) in r²SCAN+rVV10, 0.18 (21%) in optB88-vdW and 0.27 (30%) in RPBE. These are too few for a pass.", "A lower arrangement may exist. A fragment that is no step's reactant has seldom had such a start.", "Of 161 random states and tops on covered faces, a search twice as long from another seed found one lower by over 0.1 eV for 29 (18%), by 1.12 eV at most, and only a higher one for 25. It found one for 1 of the 2 that had none.", "In 14 random cases with no spin in the narrower cells, VASP's r²SCAN+rVV10 gave the saddles' heights over their two ends within 0.008 eV of this program's on average (1.0% of their mean size), and 0.04 eV at worst."], "outcome": "The top is a saddle that was converged on DFT's forces, with a negative curvature along its mode. DFT relaxations from its two sides gave the structures before and after it. Those could stop at 0.05 eV/Å, so either may be a shelf and no true minimum.", "top_above_the_reactants_eV": {"covered": {"rev-vdW-DF2": 0.61, "r²SCAN+rVV10": 0.57, "optB88-vdW": 0.67, "RPBE": 0.95, "range": "0.38 eV, 54% of their mean size (0.10 eV without RPBE)"}, "clean": {"rev-vdW-DF2": 0.7, "r²SCAN+rVV10": 0.77, "optB88-vdW": 0.73, "RPBE": 0.81}}, "top_above_the_free_molecule_eV": {"covered": {"rev-vdW-DF2": 0.06, "r²SCAN+rVV10": -0.07, "optB88-vdW": 0.05, "RPBE": 0.92, "range": "0.99 eV, 360% of their mean size (0.13 eV without RPBE)", "signs": "differ"}, "clean": {"rev-vdW-DF2": 0.0, "r²SCAN+rVV10": -0.13, "optB88-vdW": 0.01, "RPBE": 0.77}}, "top_above_the_products_eV": {"covered": {"rev-vdW-DF2": 0.67, "r²SCAN+rVV10": 0.78, "optB88-vdW": 0.7, "RPBE": 0.53, "range": "0.25 eV, 37% of their mean size (0.11 eV without RPBE)"}, "clean": {"rev-vdW-DF2": 0.55, "r²SCAN+rVV10": 0.67, "optB88-vdW": 0.56, "RPBE": 0.44}}, "reaction_energy_eV": {"covered": {"rev-vdW-DF2": -0.06, "r²SCAN+rVV10": -0.21, "optB88-vdW": -0.03, "RPBE": 0.41, "range": "0.62 eV, 349% of their mean size (0.18 eV without RPBE)", "signs": "differ, but only by RPBE's"}, "clean": {"rev-vdW-DF2": 0.16, "r²SCAN+rVV10": 0.09, "optB88-vdW": 0.17, "RPBE": 0.36}}, "rise_of_the_top_from_the_clean_face_eV": {"rev-vdW-DF2": 0.06, "r²SCAN+rVV10": 0.06, "optB88-vdW": 0.04, "RPBE": 0.15, "range": "0.11 eV, of values near zero (0.02 eV without RPBE)", "signs": "agree"}, "rates": {"about": "By transition-state theory, at kT/h over the highest in free energy of the top and the two sides, with no tunnelling, diffusion or count of equivalent paths. Where two fragments meet, a constant is per site, and is to be multiplied by both coverages. The adsorbate's atoms vibrate harmonically on a rigid slab, with imaginary modes and those under 50 cm⁻¹ raised to that, which understates the entropy of what is loosely bound. They leave out the layer's own vibrations and the entropy of its arrangements.", "°C": [200, 300, 400], "forward": {"rev-vdW-DF2_zero_point_change_to_the_top_eV": -0.17, "rev-vdW-DF2_prefactor_over_the_top_at_300_°C_per_s": "2.1e+11", "log10_rate_constant_per_s": {"rev-vdW-DF2": [6.6, 7.4, 8.0], "r²SCAN+rVV10": [7.0, 7.8, 8.3], "optB88-vdW": [6.0, 6.9, 7.6], "RPBE": [3.0, 4.5, 5.5], "range": [4.0, 3.3, 2.8], "range_without_RPBE": [1.0, 0.9, 0.7]}}, "backward": {"rev-vdW-DF2_zero_point_change_to_the_top_eV": -0.07, "rev-vdW-DF2_prefactor_over_the_top_at_300_°C_per_s": "5.5e+12", "log10_rate_constant_per_s": {"rev-vdW-DF2": [6.3, 7.5, 8.3], "r²SCAN+rVV10": [5.1, 6.4, 7.4], "optB88-vdW": [5.9, 7.2, 8.0], "RPBE": [7.7, 8.6, 9.3], "range": [2.6, 2.2, 1.9], "range_without_RPBE": [1.2, 1.1, 0.9]}}, "from_the_gas": {"about": "Of an ideal gas that is trapped at every collision, and then either leaves or takes this step, on 15 sites a nm². It assumes a free way to where the path begins, which may be a ready hole in the layer, so the real chance may be orders of magnitude lower.", "collisions_per_site_and_s_at_10_Pa": [14000.0, 13000.0, 12000.0], "log10_chance_per_collision_if_the_way_in_is_free": {"rev-vdW-DF2": [-3.4, -3.4, -3.4], "r²SCAN+rVV10": [-2.0, -2.3, -2.5], "optB88-vdW": [-3.2, -3.3, -3.3], "RPBE": [-12.6, -11.0, -9.9], "range": [10.6, 8.7, 7.4], "range_without_RPBE": [1.4, 1.1, 0.9]}}}, "in_rev-vdW-DF2": {"apart": {"CH3OH*": "no bond to the slab", "CH3O*": "O to 1 Ir", "H*": "H to 1 Ir"}, "along_the_path": {"before": {"eV_against_the_top_on_the_structures_mesh": -0.54, "parting_O5–H6_Å": 0.99, "bonded": "no bond to the slab"}, "top": {"eV_against_the_top_on_the_structures_mesh": 0.0, "parting_O5–H6_Å": 1.41, "bonded": "O to 1 Ir; H to 1 Ir"}, "after": {"eV_against_the_top_on_the_structures_mesh": -0.45, "parting_O5–H6_Å": 2.64, "bonded": "O to 1 Ir; H to 1 Ir"}}, "at_the_top": {"bonds_to_the_slab_Å": {"O5–Ir(s)": [2.15], "H6–Ir(s)": [1.78]}, "own_bonds_Å": {"C1–H2": 1.1, "C1–H3": 1.11, "C1–H4": 1.1, "C1–O5": 1.42}, "bader_charge_e": -0.24, "bader_charges_e": {"C1": 0.48, "H2": 0.01, "H3": 0.0, "H4": 0.0, "O5": -0.95, "H6": 0.22}, "work_function_eV": {"the_layer_alone": 4.04, "with_it": 3.98}, "wavenumbers_cm-1": "1015i 98 119 225 242 277 364 751 986 1072 1119 1124 1388 1405 1416 2792 2904 2950", "to_the_nearest_spectators_Å": ["H6–H(l) 2.38", "O5–H(l) 2.68", "H2–H(l) 3.37"], "structure_Å": "C1 0.00 0.00 2.76; H2 1.05 -0.35 2.74; H3 -0.63 -0.84 2.38; H4 -0.30 0.25 3.79; O5 -0.15 1.16 1.95; H6 -1.41 1.18 1.33; Ir(s) 0.32 1.00 -0.13; Ir(s) -2.39 1.04 -0.16; H(l) -3.04 -0.14 2.44; H(l) 2.33 2.08 2.36; H(l) 1.57 -3.66 2.40"}}, "notes": ["CH3OH* is bound differently on the clean face (O to 1 Ir), so the two faces' values are of unlike states.", "Some of the clean face's values are from a cell of another width."], "doubts": ["The barrier to getting through the layer from the gas has no estimate here, and may be what limits this step."], "run_times": ["a search for a fragment's layers with the learned potential PET-MAD (230 atoms): 4,885 s on 16 vCPUs (AMD EPYC).", "anneals by molecular dynamics, and relaxations with a learned potential, and not DFT (180 atoms): 146 s on one shared H100.", "relaxations with a learned potential, and not DFT (180 atoms): 1 s on one shared H100.", "rev-vdW-DF2 relaxation of a slab in our DFT code, 4 runs (180 atoms): 257 to 403 s each on 16 vCPUs (AMD EPYC, Intel Xeon).", "a run of our DFT code that needed more memory, 3 runs (180 to 186 atoms): 234 to 474 s each on 16 vCPUs (AMD EPYC, Intel Xeon).", "rev-vdW-DF2 single point on a slab in our DFT code, with a search for lower electronic states, 3 runs (180 to 186 atoms): 678 to 957 s each on 32 vCPUs (AMD EPYC, Intel Xeon).", "a search for a fragment's poses with the learned potential PET-MAD (156 atoms): 362 s on 16 vCPUs (AMD EPYC).", "a search for a step's saddles with the learned potential PET-MAD, 2 runs (156 to 186 atoms): 1,888 to 2,458 s each on 16 vCPUs (Intel Xeon).", "a search for a fragment's poses among spectators with the learned potential PET-MAD (186 atoms): 1,170 s on 16 vCPUs (Intel Xeon).", "rev-vdW-DF2 search for a saddle and its ends in our DFT code, with the learned potential PET-MAD choosing the steps (186 atoms): 2,002 s on 16 vCPUs (AMD EPYC).", "r²SCAN+rVV10 single point on a slab in our DFT code, with a search for lower electronic states, 2 runs (180 to 186 atoms): 899 to 1,218 s each on 16 vCPUs (Intel Xeon).", "optB88-vdW single point on a slab in our DFT code, with a search for lower electronic states, 2 runs (180 to 186 atoms): 424 to 444 s each on 16 vCPUs (Intel Xeon).", "RPBE single point on a slab in our DFT code, with a search for lower electronic states, 2 runs (180 to 186 atoms): 254 to 559 s each on 16 vCPUs (Intel Xeon).", "rev-vdW-DF2 single point on a slab in our DFT code, with a search for lower electronic states (180 atoms): 213 s on 16 vCPUs (Intel Xeon).", "rev-vdW-DF2 force constants of an adsorbate by finite differences in our DFT code (186 atoms): 2,813 s on 16 vCPUs (AMD EPYC)."]}